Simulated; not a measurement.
{"formula": "AgBi2NbO6", "space_group": "P2_1/c", "property": "elastic stiffness", "method": {"name": "r²SCAN, from the stresses under strains of about 1% with the atoms relaxed, at 0 K", "program": "dft", "known_error": "In our tests of r²SCAN on semiconductors and insulators without moments, the bulk modulus was typically 6% from the measured one (167 crystals), and the shear modulus 4%, mostly too high (57)."}, "notes": ["The constants are the independent ones, in Voigt's notation, with x along a and y in the plane of a and b.", "The first three moduli are a polycrystal's, as Hill's means of Reuss's and Voigt's bounds, and they give the sound speeds and the Debye temperature. The hydrostatic bulk modulus is a single crystal's, in the limit of zero pressure. The minimum conductivity is Cahill's estimate of what vibrations alone would carry in the same solid fully disordered, at high temperature, and isn't the crystal's.", "An elastically stable crystal can still have unstable vibrations.", "The values leave out spin–orbit coupling.", "The remaining notes are on the crystal's structure and ground state.", "r²SCAN puts Cu's and Ag's filled d levels too high, so such a compound's gap is typically 0.8 to 1.5 eV too narrow, and can close.", "With spin–orbit coupling a gap in r²SCAN is usually too narrow, so it needn't be nearer the real one than the gap without."], "caution": "The crystal's structure or ground state is in some doubt; see the notes after the results.", "structure": {"cell": {"a": 5.741, "b": 5.247, "c": 11.189, "beta": 119.11}, "sites": [["Ag", "2a", 0, 0, 0], ["Bi", "4e", 0.2074, 0.047, 0.7185], ["Nb", "2d", 0.5, 0, 0.5], ["O", "4e", 0.1566, 0.1959, 0.4229], ["O", "4e", 0.3021, 0.7653, 0.8663], ["O", "4e", 0.4175, 0.6733, 0.1371]], "relaxed_in": "r²SCAN", "starting_structure": "a calculated one from the Alexandria database"}, "values": {"bulk_modulus_GPa": 75.9, "shear_modulus_GPa": 40.8, "young_modulus_GPa": 104, "poisson_ratio": 0.27, "elastically_stable": true, "elastic_constants_GPa": {"C11": 183, "C12": 49.5, "C13": 78.2, "C22": 70.3, "C23": 55.8, "C33": 147, "C44": 65.6, "C55": 53.9, "C66": 33.6, "C15": 4.5, "C25": -4.9, "C35": 10.9, "C46": 3.7}, "density_g_per_cm3": 8.06, "hydrostatic_bulk_modulus_GPa": 66.6, "bulk_modulus_bounds_GPa": [66.6, 85.2], "shear_modulus_bounds_GPa": [36.5, 45.0], "universal_anisotropy_index": 1.4, "bulk_over_shear_modulus": 1.86, "young_moduli_along_x_y_z_GPa": [133, 44.8, 89.2], "linear_compressibilities_along_x_y_z_per_TPa": [1.62, 12.1, 1.29], "longitudinal_sound_speed_km_per_s": 4.02, "transverse_sound_speed_km_per_s": 2.25, "mean_sound_speed_km_per_s": 2.5, "debye_temperature_K": 304, "minimum_lattice_thermal_conductivity_W_per_m_K": 0.79}, "ground_state": {"method": "r²SCAN", "program": "dft", "energy_above_hull_meV_per_atom": 51, "magnetic_order": "none"}, "notes_on_the_results": {"notes": ["The remaining notes are on the crystal's structure and ground state.", "The crystal's relaxation moved far from the starting structure."]}, "run_times": {"this_property": ["r²SCAN relaxation in a fixed cell for the elastic constants, 9 runs (20 atoms, 64 k-points): from 10 s (1 step) to 34 s (6 steps) on 16 vCPUs (AMD EPYC), summing to 3.6 min."]}}